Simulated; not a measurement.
{"formula": "YTaO4", "space_group": "P2/c", "property": "relaxed structure and ground state", "method": {"name": "PBE+D3", "program": "dft", "in_general": "The crystal is relaxed with density functional theory in a plane-wave PAW code, using PBE+D3, with spin. That is PBE, a GGA functional, with the D3(BJ) correction for dispersion forces. DFT starts from a learned potential's guess (PET-MAD or PET-OMat) where that lies near the starting structure, and from the starting structure too where the guess goes far. A few collinear magnetic orders are tried wherever a moment survives, and the relaxation keeps the starting symmetry unless such an order lowers it. All this is at 0 K, for perfectly ordered crystals, without zero-point energy, spin–orbit coupling or a Hubbard U."}, "values": {"volume_Å3_per_atom": 12.3, "density_g_per_cm3": 7.51, "formation_energy_eV_per_atom": -3.317, "band_gap_eV": 4.08, "least_direct_gap_eV": 4.47, "magnetic_order": "none"}, "structure": {"cell": {"a": 5.121, "b": 5.462, "c": 5.311, "beta": 96.53}, "sites": [["Y", "2e", 0, 0.234, 0.25], ["Ta", "2f", 0.5, 0.6953, 0.25], ["O", "4g", 0.2507, 0.0823, 0.5985], ["O", "4g", 0.2671, 0.4369, 0.9924]], "relaxed_in": "PBE+D3", "starting_structure": "a measured one from the Crystallography Open Database", "before_relaxation": {"space_group": "P2/c", "cell": {"a": 5.111, "b": 5.451, "c": 5.298, "beta": 96.45}, "sites": [["Y", "2e", 0, 0.2342, 0.25], ["Ta", "2f", 0.5, 0.6944, 0.25], ["O", "4g", 0.252, 0.084, 0.602], ["O", "4g", 0.268, 0.434, 0.989]]}}, "measured": ["Measured at an unlisted temperature: a = 5.111 Å, b = 5.451 Å, c = 5.298 Å and β = 96.45° (Brixner and Chen, Journal of the Electrochemical Society 130, 2435, 1983; COD 1535553). The relaxed volume is 0.6% larger. In the measured cell, the relaxed fractional coordinates put every atom within 0.03 Å of its measured place."], "notes_on_the_results": {"notes": ["Relaxed YTaO₄: space group P2/c, 12 atoms in the primitive cell, 12.30 Å³ per atom, 7.51 g/cm³", "Neighbours: Y has 8 O at 2.28 to 2.52 Å. Ta has 6 O (2 at 1.88, 2 at 1.99 and 2 at 2.22 Å). O1 has 1 Ta at 1.88 Å and 2 Y at 2.28 and 2.35 Å. O2 has 2 Ta at 1.99 and 2.22 Å and 2 Y at 2.32 and 2.52 Å. The shortest Ta–Ta distance is 3.41 Å, Y–Ta 3.49 Å and Y–Y 3.69 Å.", "Formation energy: −3.317 eV per atom, from hcp Y (space group P6_3/mmc), bcc Ta (space group Im-3m) and O₂ molecules.", "Magnetism: no moments survive from a start with parallel spins.", "Band gap (PBE+D3): 4.08 eV, indirect, from Γ to a point near k = (0.34, 0.5, 0.35). The least direct gap is 4.47 eV, at a point near k = (0.28, 0.3, 0.28). Here k is in the reciprocal axes of the conventional cell."]}, "run_times": {"this_calculation": ["PBE+D3 single point, 2 runs (12 atoms): 9 s (72 k-points, spin-polarised) and 18 s (280 k-points) on 4 vCPUs.", "PBE+D3 relaxation (12 atoms, 72 k-points, 6 steps): 17 s on 4 vCPUs (AMD EPYC).", "PBE+D3 single point with band energies, 3 runs (12 atoms, 72 k-points): from 10 s (bands at 44 k-points) to 18 s (bands at 148 k-points) on 4 vCPUs (AMD EPYC), summing to 38 s.", "s-dftd3, D3 dispersion energies at several volumes (12 atoms): 1 s on 4 vCPUs (Intel Xeon).", "Together these used 5.5 vCPU-minutes."]}}